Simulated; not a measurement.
{"formula": "Nb3Rh2Pt", "space_group": "P4/mmm", "property": "Bader charges", "method": {"name": "r²SCAN, with Bader's analysis of the density", "program": "our DFT code", "known_error": "In our tests on over 100 crystals, our DFT code's and VASP's mean charges of an element differed by 0.01 e in the median, and by about 0.3 e at most, in perchlorates, where our DFT code's match a calculation with all the electrons."}, "notes": ["Sites are numbered by element in the order of the structure's list, and are given only where an element's atoms differ by 0.05 e or more.", "A Bader charge is not an oxidation state: in a salt it's usually smaller, and in an alloy it also counts how the atoms share the space.", "Our own script averages the atoms' charges, and gives any maximum of the density on a bond between two like atoms of a non-metal or metalloid to those atoms.", "Electrons between the atoms, as in an electride, count as an atom's unless the density has a maximum there.", "The values leave out spin–orbit coupling."], "values": {"mean_charges_e": {"Nb": 1.06, "Rh": -1.03, "Pt": -1.12}, "charges_of_unlike_sites_e": {"Nb1": 1.02, "Nb2": 1.08}, "mean_basin_volumes_Å3": {"Nb": 13.5, "Rh": 17.5, "Pt": 19.3}}, "structure": {"cell": {"a": 2.83, "c": 11.84}, "sites": [["Nb", "1a", 0, 0, 0], ["Nb", "2g", 0, 0, 0.3268], ["Rh", "2h", 0.5, 0.5, 0.1643], ["Pt", "1d", 0.5, 0.5, 0.5]], "relaxed_in": "r²SCAN", "starting_structure": "a calculated one from the Alexandria database"}, "ground_state": {"method": "r²SCAN", "program": "our DFT code", "energy_above_hull_meV_per_atom": 20, "magnetic_order": "none"}, "run_times": {"this_property": ["Our DFT code, r²SCAN single point with Bader charges (6 atoms, 864 k-points): 15 s on 4 vCPUs (AMD EPYC)."]}}